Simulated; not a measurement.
{"formula": "Ca3SiO", "space_group": "Pnma", "property": "point defect", "of": {"defect": "interstitial Ca"}, "method": {"name": "r²SCAN supercell at one k-point, searched from several starting structures in PBEsol, corrected for its size, and set against HSE06's band edges", "program": "VASP 6.6.1, with our DFT code for the band edges and the permittivity, and pydefect 0.10.1 for the correction", "known_error": "This sort of defect wasn't checked systematically, but donors' levels deeper than 0.1 eV were 0.4 eV from measured ones on average, and anion vacancies' 0.6 eV; formation energies were 0.5 eV off for Schottky and Frenkel pairs, nearly all in halides, and a like calculation of neutral oxygen vacancies was 0.8 eV off."}, "notes": ["Charges from +2 to 0 were calculated, in a supercell of 80 atoms whose images lie 13.3 Å apart. There, at one mean-value k-point, away from Γ, VASP relaxed eight defect structures with PBEsol, and then, with r²SCAN, the best at each charge that the defect held. A relaxation stops, often at its first step in the second functional, once it is predicted to gain under 4 meV more in the first or 8 meV in the second, and that gain is counted. One that runs out of steps may have up to 50 meV left. The size correction (after Kumagai and Oba) uses a static permittivity of 28 to 32 by axis, from our DFT code's perturbation theory with r²SCAN. That functional gives this crystal a direct gap of only 0.33 eV, so the permittivity is a rough one, from a coarse k-mesh that avoids the points of high symmetry.", "O₂ is taken as no richer than at 1000 K and 1 bar, and all else is at 0 K.", "Only its likeliest places were calculated, so a lower one may have been missed. Only the nearest neighbours are listed, so longer bonds may be left out."], "caution": "Some of these results are doubtful; see the notes after them.", "values": {"host_band_gap_eV": 0.61, "stable_charges": [2, 1, 0], "further_charges_may_be_stable": true, "transition_levels": [{"charges": "+2/+1", "above_valence_band_eV": 0.6, "below_conduction_band_eV": 0.01, "kind": "shallow donor"}, {"charges": "+1/0", "above_valence_band_eV": 0.61, "below_conduction_band_eV": 0.0, "kind": "shallow donor"}], "formation_energy_with_fermi_level_at_valence_band_top_eV": {"+2": 3.79, "+1": 4.39, "0": 5.0}, "formation_energy_with_fermi_level_in_mid_gap_eV": 4.4, "growth_for_these_energies": {"favours_the_defect": "most", "chemical_potentials_from_elements_at_0_K_eV": {"Ca": 0.0}, "in_equilibrium_with": ["elemental Ca"]}, "opposite_growth": {"chemical_potentials_from_elements_at_0_K_eV": {"Ca": -0.54}, "in_equilibrium_with": ["solid CaO from the Materials Project", "solid CaSi from the Materials Project"], "adds_to_formation_energy_eV": 0.54}}, "structure": {"cell": {"a": 6.638, "b": 9.396, "c": 6.656}, "sites": [["Ca", "4c", -0.0016, 0.25, 0.035], ["Ca", "8d", 0.2366, 0.5177, 0.2634], ["Si", "4c", 0.0055, 0.25, 0.5009], ["O", "4a", 0, 0, 0]], "relaxed_in": "r²SCAN", "starting_structure": "a measured one from the Crystallography Open Database"}, "ground_state": {"method": "r²SCAN", "program": "our DFT code", "energy_above_hull_meV_per_atom": 0, "magnetic_order": "none"}, "notes_on_the_results": {"notes": ["Aligned by the mean electrostatic potential, HSE06's valence-band top lies 0.17 eV below r²SCAN's, and its conduction-band bottom 0.11 eV above r²SCAN's, whose gap is 0.33 eV with the supercell's settings. Unless it is said below, a deep level stays put while those edges move, so its depth changes by that edge's shift.", "The level (+2/+1) is shallow: no deeper state of its electron was found by a search that began in PBEsol, and a hydrogen-like model with a calculated band mass of 0.18 free-electron masses binds it by roughly 0.011 eV. The level (+1/0) is shallow: no deeper state of its electron was found by a search that began in PBEsol, and a hydrogen-like model with a calculated band mass of 0.18 free-electron masses binds it by under 0.01 eV.", "At a charge of +2, it has 2 O at 2.40 to 2.43 Å, 3 Ca at 2.56 to 2.91 Å and 2 Si at 2.75 to 2.80 Å, and one Ca atom has moved 1.2 Å away from it.", "At a charge of 0 it or the atoms near it can rearrange, but the best such structure that was found misses being stable by 0.42 eV where it comes nearest: it has 2 O at 2.44 Å, 3 Ca at 2.51 to 2.91 Å and 2 Si at 2.77 to 2.80 Å, and one Ca atom has moved 1.1 Å away from it.", "No run was made at a negative charge, since the search stops where PBEsol shows no level of the defect's own for more electrons, so such a state isn't ruled out.", "The remaining notes are on the crystal's structure and ground state.", "In r²SCAN, a gap as narrow as this crystal's is often half the real one, or less."]}, "run_times": {"this_property": ["Our DFT code, r²SCAN single point (20 atoms, 24 k-points): 11 s on 4 vCPUs (AMD EPYC).", "Our DFT code, HSE06 single point (20 atoms, 32 k-points): 1.8 min on 16 vCPUs (AMD EPYC).", "Our DFT code, r²SCAN single point with band energies (20 atoms, 54 k-points, bands at 4 k-points): 20 s on 4 vCPUs (AMD EPYC).", "Our DFT code, r²SCAN DFPT permittivity and Born charges with their ground state (20 atoms, 24 k-points): 2.4 min on 16 vCPUs (AMD EPYC).", "Our DFT code, r²SCAN DFPT Γ-point phonons with their ground state (20 atoms, 24 k-points): 23 min on 16 vCPUs (AMD EPYC).", "pydefect, finite-size charge corrections, 7 runs: 2 to 3 s each on 4 vCPUs, summing to 15 s.", "Its runs, timed or not, include those on the perfect crystal, and any on an element, but not those behind its hull of competing phases."]}}